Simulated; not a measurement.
{"formula": "Ba2HfZrN4", "space_group": "P4mm", "property": "elastic stiffness", "method": {"name": "r²SCAN, from the stresses under strains of about 1% with the atoms relaxed, at 0 K", "program": "dft", "known_error": "In our tests of r²SCAN on semiconductors and insulators without moments, the bulk modulus was typically 6% from the measured one (167 crystals), and the shear modulus 4%, mostly too high (57)."}, "notes": ["The constants are the independent ones, in Voigt's notation, with x along a and y in the plane of a and b.", "The first three moduli are a polycrystal's, as Hill's means of Reuss's and Voigt's bounds, and they give the sound speeds and the Debye temperature. The hydrostatic bulk modulus is a single crystal's, in the limit of zero pressure. The minimum conductivity is Cahill's estimate of what vibrations alone would carry in the same solid fully disordered, at high temperature, and isn't the crystal's.", "An elastically stable crystal can still have unstable vibrations.", "The values leave out spin–orbit coupling.", "The remaining notes are on the crystal's structure and ground state.", "The gap in r²SCAN is typically 20 to 30% too narrow, by our tests."], "structure": {"cell": {"a": 4.15, "c": 8.404}, "sites": [["Ba", "1a", 0, 0, 0], ["Ba", "1b", 0.5, 0.5, 0.3034], ["Hf", "1a", 0, 0, 0.5603], ["Zr", "1b", 0.5, 0.5, 0.7336], ["N", "1a", 0, 0, 0.3248], ["N", "1b", 0.5, 0.5, 0.9701], ["N", "2c", 0.5, 0, 0.6427]], "relaxed_in": "r²SCAN", "starting_structure": "a calculated one from the Open Quantum Materials Database"}, "values": {"bulk_modulus_GPa": 110, "shear_modulus_GPa": 43.9, "young_modulus_GPa": 116, "poisson_ratio": 0.32, "elastically_stable": true, "elastic_constants_GPa": {"C11": 168, "C12": 121, "C13": 73.5, "C33": 137, "C44": 36.0, "C66": 106}, "density_g_per_cm3": 6.89, "hydrostatic_bulk_modulus_GPa": 107, "bulk_modulus_bounds_GPa": [107, 112], "shear_modulus_bounds_GPa": [38.3, 49.4], "universal_anisotropy_index": 1.5, "bulk_over_shear_modulus": 2.5, "young_moduli_along_x_y_z_GPa": [77.5, 77.5, 100], "linear_compressibilities_along_x_y_z_per_TPa": [2.21, 2.21, 4.91], "longitudinal_sound_speed_km_per_s": 4.94, "transverse_sound_speed_km_per_s": 2.52, "mean_sound_speed_km_per_s": 2.83, "debye_temperature_K": 321, "minimum_lattice_thermal_conductivity_W_per_m_K": 0.81}, "ground_state": {"method": "r²SCAN", "program": "dft", "energy_above_hull_meV_per_atom": 0, "magnetic_order": "none"}, "run_times": {"this_property": ["r²SCAN relaxation in a fixed cell for the elastic constants, 2 runs (8 atoms, 128 k-points, 5 steps): 18 to 19 s each on 16 vCPUs (AMD EPYC).", "r²SCAN relaxation in a fixed cell for the elastic constants, 3 runs (8 atoms, 128 k-points): from 18 s (3 steps) to 57 s (5 steps) on 4 vCPUs (AMD EPYC), summing to 2.1 min.", "Together these used 18 vCPU-minutes."]}}